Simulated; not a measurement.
{"formula": "MnV5O12", "space_group": "C2", "property": "surface energy and work function", "of": {"face": "(1 0 0)", "terminations": ["3 O, with O at 0.14 Å beneath it as cut", "2 O, with MnV at 1.07 Å beneath it as cut"]}, "method": {"name": "r²SCAN on a slab", "program": "dft", "known_error": "In our r²SCAN tests on four faces of Fe and Ni, work functions were 0.25 to 1.0 eV too low, and Fe's mean surface energy matched measurement; other magnets' are untested."}, "notes": ["The slab was started in the crystal's magnetic order, and no other was tried at the face.", "The surface stress is rough: in our test on one face of a metal, it went from 0.8 to 1.9 N/m with the mesh and the thickness.", "The moments are sizes, for each element's outermost atoms, however deep those lie. Each is within a sphere whose radius is about 0.4 of its atom's shortest bond, so a change in that bond at the face changes the value by that alone.", "The cut parts a slightly buckled plane of atoms, and a face that ends in the whole plane can have very different values.", "The cut breaks 5.8 V–O (1.72 to 1.96 Å) and 1.9 Mn–O (2.03 Å) bonds per nm², for the two new faces together.", "The slab's two sides differ, so its energy and stress are their means, and any pair of numbers is in the order of the terminations.", "In r²SCAN+U (U = 1.7 eV on Mn and 1 eV on V) the crystal has a gap of 0.35 eV. Here it's relaxed and cut without the U, which our slabs keep only for closed shells, or for magnets with a clear gap. The slab's d or f electrons may still have settled in other orbitals than the crystal's, which isn't checked directly.", "The slab's atoms weren't shaken in DFT, so any distortion that orders the orbitals at the face may have been missed. In our tests with a U on six faces whose ions have a choice of orbitals, shaking lowered two surface energies, by 12 and 23%.", "The slab is bare and stoichiometric. A learned potential (PET-OMat) chose its cut and starting positions, from which r²SCAN relaxed it, with its middle held. A reconstruction may have been missed, and no other thickness was tried.", "The remaining notes are on the crystal's structure and ground state.", "r²SCAN can choose the wrong magnetic order, or give one to a crystal that really has none."], "caution": "Some of these results are doubtful; see the notes after them.", "structure": {"cell": {"a": 9.967, "b": 8.981, "c": 5.769, "beta": 110.43}, "sites": [["Mn", "2a", 0, -0.0029, 0], ["V", "2b", 0, 0.8225, 0.5], ["V", "4c", 0.2005, 0.4987, 0.4881], ["V", "4c", 0.2039, 0.3177, 0.9961], ["O", "4c", 0.1136, 0.836, 0.8716], ["O", "4c", 0.116, 0.9864, 0.403], ["O", "4c", 0.134, 0.4188, 0.1908], ["O", "4c", 0.1368, 0.6723, 0.4751], ["O", "4c", 0.1435, 0.3931, 0.6959], ["O", "4c", 0.1528, 0.1419, 0.9864]], "relaxed_in": "r²SCAN", "starting_structure": "a calculated one from the Alexandria database", "slab": {"atoms": 54, "thickness_A": 14.0, "surface_cell": {"a": 5.77, "b": 8.98, "gamma": 90.0}}}, "values": {"mean_surface_energy_J_per_m2": 0.58, "work_function_eV": [5.02, 5.19], "mean_tensile_surface_stress_averaged_over_directions_N_per_m": 0.8, "outer_atoms_move_out_from_slab_middle_A": [{"O": {"least": 0.01, "greatest": 0.28}}, {"O": -0.07}], "moment_within_spheres_of_topmost_atoms_μB": [{"V": {"least": 0.51, "greatest": 0.89}, "Mn": 4.01}, {"V": 0.23, "Mn": 3.83}], "their_moment_within_spheres_in_the_crystal_μB": [{"V": 0.29, "Mn": 3.92}, {"V": 1.63, "Mn": 3.92}]}, "ground_state": {"method": "r²SCAN", "program": "dft", "energy_above_hull_meV_per_atom": 34, "magnetic_order": "ferromagnetic"}, "notes_on_the_results": {"notes": ["Relaxing forms new V–O bonds of 1.76 Å in place of severed ones.", "It moves O atoms by up to 1.6 Å, so the values are of a face that has rearranged, and may no longer end as it was cut.", "Another cut of this face gives 0.71 J/m².", "The remaining notes are on the crystal's structure and ground state.", "Without a U, the gap in r²SCAN of a compound with moments on an open d shell can be several times too narrow."]}, "run_times": {"this_property": ["The learned potential PET-OMat, first guess at the structure, which DFT may not use (18 atoms): 14 s on 4 vCPUs (Intel Xeon).", "The learned potential PET-OMat, screening and relaxations of candidate slabs, 4 runs: from 99 s (at most 96 atoms, 1 face) to 6.6 min (at most 96 atoms, 12 faces) on 16 vCPUs (AMD EPYC), summing to 16 min.", "r²SCAN relaxation in a fixed cell, 6 runs (spin-polarised, cell with vacuum): from 1.7 min (36 atoms, 42 k-points, 6 steps) to 14 min (72 atoms, 18 k-points, 10 steps) on 16 vCPUs, summing to 41 min.", "r²SCAN single point, 10 runs (spin-polarised): from 1.7 min (36 atoms, 90 k-points, cell with vacuum) to 15 min (72 atoms, 45 k-points, cell with vacuum) on 16 vCPUs, summing to 59 min.", "Together these used 31 vCPU-hours.", "These runs were for 6 cuts of its faces together."]}}